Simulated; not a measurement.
{"formula": "Cu2ZnSnS4", "space_group": "I-42m", "property": "piezoelectric response", "method": {"name": "r²SCAN, from the Berry phases and stresses of strained cells, the Born charges and the vibrations at Γ, at 0 K", "program": "dft", "known_error": "In our tests of r²SCAN on three crystals like wurtzite, d₃₃ was 2 to 20% from the measured one, and a soft crystal's coefficients, or those whose electrons' and atoms' parts largely cancel, can be much further off."}, "notes": ["The coefficients are the independent ones of one domain, in Voigt's notation, with x along a and y in the plane of a and b. e is for a held strain, and d for a free crystal.", "The remaining notes are on the crystal's structure and ground state.", "The ground state's two gaps alone don't show whether spin–orbit coupling has inverted the bands.", "r²SCAN puts Cu's and Ag's filled d levels too high, so such a compound's gap is typically 0.6 to 1.1 eV too narrow, and can close."], "caution": "Some of these results are doubtful; see the notes after them.", "values": {"largest_longitudinal_e_C_per_m2": 0.2, "largest_longitudinal_d_pC_per_N": 2.3, "largest_shear_d_pC_per_N": 4.8, "size_of_hydrostatic_d_pC_per_N": 0.0, "largest_longitudinal_g_mV_m_per_N": 21.1, "largest_thickness_coupling_k2_percent": 0.3, "largest_shear_thickness_coupling_k2_percent": 0.9, "largest_clamped_film_e31f_C_per_m2": 0.21, "largest_harvesting_figure_GPa": 0.4, "e_C_per_m2": {"e14": 0.21, "e36": 0.1}, "d_pC_per_N": {"d14": 4.8, "d36": 2.1}, "elastic_constants_GPa": {"C11": 103, "C12": 66.6, "C13": 64.1, "C33": 104, "C44": 43.9, "C66": 46.7}}, "structure": {"cell": {"a": 5.404, "c": 10.857}, "sites": [["Cu", "4d", 0, 0.5, 0.25], ["Zn", "2a", 0, 0, 0], ["Sn", "2b", 0, 0, 0.5], ["S", "8i", 0.2425, 0.2425, 0.1328]], "relaxed_in": "r²SCAN", "starting_structure": "a calculated one from the Materials Project"}, "ground_state": {"method": "r²SCAN", "program": "dft", "energy_above_hull_meV_per_atom": 5, "magnetic_order": "none"}, "notes_on_the_results": {"notes": ["The longitudinal e is largest in size along (x, y, z) = (0.58, 0.58, 0.58), at +0.20 C/m². Of that, −0.69 comes from the electrons with the atoms held, and +0.89 from the atoms' shifts.", "A plate's most nearly longitudinal thickness vibration has a coupling k² of up to 0.3%, with the plate's normal along (x, y, z) = (0.58, 0.58, 0.58). Along it, the static permittivity with the cell held is 12.0, and the stiffness against stretching is 137 GPa. A shear thickness vibration's k² is up to 0.9%, with the normal along the lattice's [110].", "In a film that its substrate holds in the plane, the transverse coefficient e₃₁,f, which is the charge on its faces for a stretch in the plane, is up to 0.21 C/m² in size, with the film's normal along a. The harvesting figure e₃₁,f²/ε is up to 0.4 GPa, with the normal along a, where the film's relative permittivity is 12.3.", "In size, the largest longitudinal d is 2.3 pC/N, along (x, y, z) = (0.58, 0.58, 0.58). The largest voltage coefficient g of a plate with electrodes on its faces, which is d over the free crystal's permittivity, both along its normal, is 21.1 mV m/N, along (x, y, z) = (0.57, 0.57, 0.59). The largest shear coefficient of any cut is 4.8 pC/N in size, with the field along a, and the shear in the plane normal to the field. The crystal isn't polar, so an equal pressure on all sides gives no polarisation.", "The electrons' and the atoms' parts largely cancel, so e and the figures that follow from it are rough.", "Spin–orbit coupling may invert the bands, and these values, which leave it out, could then be far off."]}, "run_times": {"this_property": ["r²SCAN DFPT Γ-point phonons, permittivity and Born charges with their ground state (8 atoms, 245 k-points): 13 min on 16 vCPUs (AMD EPYC).", "r²SCAN DFPT permittivity and Born charges with their ground state (8 atoms, 972 k-points, 8,064-point k-mesh for the field's response in a reduced basis): 7.3 min on 32 vCPUs (AMD EPYC).", "r²SCAN single point with Berry-phase polarisation, 3 runs (8 atoms, 9×9×9 k-mesh): 51 to 73 s each on 4 vCPUs (AMD EPYC), summing to 3.3 min.", "r²SCAN single point with Berry-phase polarisation, 2 runs (8 atoms, 9×9×9 k-mesh): 57 to 59 s each on 16 vCPUs (AMD EPYC).", "Together these used 8.2 vCPU-hours."]}}